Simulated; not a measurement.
{"formula": "CsTlGeBr4", "space_group": "I4mm", "property": "effective masses", "method": {"name": "r²SCAN+rVV10 without spin–orbit coupling or phonons, as the bare bands' conductivity masses, averaged over each edge's carriers at 300 K", "program": "The DFT code and BoltzTraP2 26.3.1", "known_error": "In our tests against HSE06 with spin–orbit coupling, r²SCAN's mean masses were 8% off for the electrons of 12 semiconductors and 13% off for the holes of nine, which were mostly too light."}, "notes": ["A carrier's mass is the harmonic mean over directions.", "The distance to the next band is the least at one k-point, among the states within 0.1 eV of the edge.", "Spin–orbit coupling on its heavy atoms can change the masses markedly.", "Values are capped at 50 mₑ. A heavier mass is only rough, and the interpolation's noise can make it far too light.", "Coordinates of k are in the reciprocal axes of the conventional cell.", "The remaining notes are on the crystal's structure and ground state.", "Without spin–orbit coupling, the gap in r²SCAN+rVV10 of a halide of Tl or Pb is typically about 10% too narrow."], "structure": {"cell": {"a": 5.415, "c": 17.155}, "sites": [["Cs", "2a", 0, 0, 0], ["Tl", "2a", 0, 0, 0.2827], ["Ge", "2a", 0, 0, 0.6473], ["Br", "2a", 0, 0, 0.4659], ["Br", "2a", 0, 0, 0.7988], ["Br", "4b", 0, 0.5, 0.1467]], "relaxed_in": "r²SCAN+rVV10", "starting_structure": "a calculated one from the Alexandria database"}, "values": {"electron_mass_mₑ": 0.25, "electron_masses_by_direction_mₑ": {"in the ab plane": 0.17, "along c": 10}, "electron_density_of_states_mass_mₑ": 0.91, "effective_density_of_conduction_states_at_300_K_per_cm3": 2.2e+19, "conduction_bottom_at": "zone-boundary point k = (0.5, 0.5, 0)", "distance_to_the_next_conduction_band_eV": 0.0, "hole_mass_mₑ": 0.15, "hole_masses_by_direction_mₑ": {"in the ab plane": 0.1, "along c": "over 50"}, "hole_density_of_states_mass_mₑ": 0.55, "effective_density_of_valence_states_at_300_K_per_cm3": 1e+19, "valence_top_at": "zone-boundary point k = (0.5, 0.5, 0.5)", "distance_to_the_next_valence_band_eV": 1.89}, "ground_state": {"method": "r²SCAN+rVV10", "program": "dft", "energy_above_hull_meV_per_atom": 54, "magnetic_order": "none"}, "notes_on_the_results": {"notes": ["The valence band comes within 0.02 eV of its top at the zone-boundary point k = (0.5, 0.5, 0) too.", "Holes, whose edge lies at the zone-boundary point k = (0.5, 0.5, 0.5): 0.10 mₑ in the ab plane and 60 along c, with a harmonic mean of 0.15. Their band comes within 0.02 eV of that edge at the zone-boundary point k = (0.5, 0.5, 0), where the gap counts as direct. Their density-of-states mass, with all bands and valleys, is 0.55 mₑ. At the edge's own wavevector, the next band lies 2.07 eV lower. Among the states within 0.1 eV of the edge, that vertical distance falls to about 1.89 eV."]}, "run_times": {"this_property": ["r²SCAN+rVV10 single point with band energies (7 atoms, 36 k-points, bands at 30 k-points): 16 s on 4 vCPUs (Intel Xeon).", "r²SCAN+rVV10 single point with band energies, 5 runs (7 atoms, 36 k-points): from 7 s (bands at 97 k-points) to 16 s (bands at 320 k-points) on 16 vCPUs (Intel Xeon), summing to 64 s.", "BoltzTraP2, band interpolation and Boltzmann transport (7 atoms, 3 bands, 592 irreducible k-points): 10 s on 4 vCPUs (AMD EPYC).", "Together these used 19 vCPU-minutes."]}}